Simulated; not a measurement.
{"formula": "La2Ti2O7", "space_group": "Cmc2_1", "property": "surface energy and band edges", "of": {"face": "(0 1 0)", "termination": "O, with LaO at 0.44 Å beneath it as cut"}, "method": {"name": "r²SCAN on a slab, with HSE06 for the band edges that are marked so", "program": "dft", "known_error": "In our tests on ten faces, ionisation energies were on average 0.4 eV off in HSE06 and 0.8 in r²SCAN, and up to 1.1 and 1.7 too low (MgO), and seven faces' affinities 0.3 and 0.4 eV off on average, and up to 0.9 and 1.2; the surface energy is untested."}, "notes": ["The cut breaks 18.3 La–O (2.46 to 2.74 Å) bonds per nm², for the two new faces together.", "The slab is bare and stoichiometric. A learned potential (PET-OMat) chose its cut and starting positions, from which r²SCAN relaxed it, with its middle held. A reconstruction may have been missed.", "The remaining notes are on the crystal's structure and ground state.", "A real form can lie above another if it is made at high pressure or temperature. DFT can also misrank two forms, as r²SCAN puts rutile above anatase, and hcp Co above bcc.", "In a wide-gap oxide of Ti, V, Nb, Ta, Mo or W, the gap in r²SCAN is typically 0 to 15% below the measured edge of absorption, by our tests."], "caution": "The crystal's structure or ground state is in some doubt; see the notes after the results.", "values": {"surface_energy_J_per_m2": 0.68, "ionisation_energy_eV": 6.72, "electron_affinity_eV": 3.43, "ionisation_energy_hse06_eV": 7.47, "electron_affinity_hse06_eV": 3.03, "gap_at_face_eV": 3.29, "tensile_surface_stress_averaged_over_directions_N_per_m": 1.2, "outer_atoms_move_out_from_slab_middle_A": {"O": -0.07}}, "structure": {"cell": {"a": 3.908, "b": 25.593, "c": 5.582}, "sites": [["La", "4a", 0, 0.0525, 0], ["La", "4a", 0, 0.2022, 0.417], ["Ti", "4a", 0, 0.337, 0.4581], ["Ti", "4a", 0, 0.4392, 0.9973], ["O", "4a", 0, 0.0497, 0.5272], ["O", "4a", 0, 0.1535, 1], ["O", "4a", 0, 0.2805, 0.6734], ["O", "4a", 0, 0.2976, 0.1935], ["O", "4a", 0, 0.383, 0.8091], ["O", "4a", 0, 0.4077, 0.3168], ["O", "4a", 0, 0.4889, 0.7371]], "relaxed_in": "r²SCAN", "starting_structure": "a calculated one from the Materials Project", "slab": {"atoms": 44, "thickness_A": 25.6, "surface_cell": {"a": 3.91, "b": 5.58, "gamma": 90.0}}}, "ground_state": {"method": "r²SCAN", "program": "dft", "energy_above_hull_meV_per_atom": 7, "magnetic_order": "none"}, "notes_on_the_results": {"notes": ["The remaining notes are on the crystal's structure and ground state.", "The crystal lies 7 meV per atom above another structure of this formula, a measured one (COD 1001022) in space group P2_1."]}, "run_times": {"this_property": ["The learned potential PET-OMat, first guess at the structure, which DFT may not use (22 atoms): 15 s on 4 vCPUs (AMD EPYC).", "The learned potential PET-OMat, screening and relaxations of candidate slabs, 4 runs: from 12 s (at most 128 atoms) to 11 min (at most 128 atoms, 13 faces) on 16 vCPUs (AMD EPYC), summing to 14 min.", "r²SCAN relaxation in a fixed cell, 6 runs (cell with vacuum): from 16 s (22 atoms, 15 k-points, 7 steps) to 4.6 min (198 atoms, 3 k-points, 8 steps) on 16 vCPUs (AMD EPYC), summing to 11 min.", "r²SCAN single point, 5 runs (22 atoms): from 23 s (12 k-points, cell with vacuum) to 38 s (52 k-points) on 4 vCPUs (AMD EPYC), summing to 2.7 min.", "r²SCAN single point, 7 runs (cell with vacuum): from 18 s (66 atoms, 3 k-points) to 2.1 min (198 atoms, 4 k-points) on 16 vCPUs (AMD EPYC), summing to 6.9 min.", "r²SCAN single point with band energies, 3 runs (cell with vacuum): from 48 s (44 atoms, 24 k-points, bands at 33 k-points) to 6.7 min (198 atoms, 4 k-points, bands at 13 k-points) on 16 vCPUs (AMD EPYC), summing to 11 min.", "r²SCAN single point with band energies (22 atoms, 36 k-points, bands at 1 k-point): 18 s on 4 vCPUs (AMD EPYC).", "HSE06 single point with band energies (22 atoms, 36 k-points, bands at 2 k-points): 54 s on 16 vCPUs (AMD EPYC).", "HSE06 single point, 2 runs (cell with vacuum): 2.6 min (22 atoms, 12 k-points) and 61 min (66 atoms, 3 k-points) on 16 vCPUs (AMD EPYC).", "HSE06 single point (132 atoms, 3 k-points, cell with vacuum): 1.9 h on 32 vCPUs (Intel Xeon).", "Together these used 91 vCPU-hours.", "These runs were for 3 cuts of its faces together."]}}